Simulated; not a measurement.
{"formula": "Sc3Cu", "space_group": "Pnma", "property": "relaxed structure and formation energy", "method": {"name": "r²SCAN", "program": "dft", "known_error": "On alloys and other crystals with few anions or none in our tests, it missed measured formation enthalpies by 0.05 eV per atom and volumes by 1.5% on average. Its competing phases and elements may have used any of our builds. Put on one zero, their energies agreed within 0.13 meV per atom in nine of ten, but about one magnetic run in fifty ended in another state."}, "notes": ["The hull is built from a list of measured and predicted phases of these elements, in the same method. Most of those were relaxed by a learned potential and then loosely by DFT, which in a few left the potential's cell as it was.", "In our tests the cohesive energies of 22 transition metals missed by 0.4 eV per atom on average, and a compound carries its elements' errors in proportion.", "The states at the Fermi level are averaged over about 0.1 eV.", "A label such as Sc1 counts that element's sites, in the structure's order.", "The formation energy is relative to hcp Sc (ferromagnetic in r²SCAN, unlike the real metal; the moments lower that metal by about 40 meV per Sc atom) and fcc Cu."], "values": {"formation_energy_eV_per_atom": -0.134, "energy_above_hull_meV_per_atom": 20, "cohesive_energy_eV_per_atom": 4.13, "band_gap_eV": 0.0, "states_at_fermi_level_per_eV_per_atom": 0.38, "unenhanced_sommerfeld_coefficient_mJ_per_K2_per_mol_of_atoms": 0.9, "density_g_per_cm3": 3.94, "volume_Å3_per_atom": 20.92, "magnetic_order": "none", "dimensions_of_bonding": 3, "is_polar": false, "nearest_neighbours_Å": {"Sc–Cu": 2.55}, "neighbours": {"Sc1": "2 Cu at 2.55 and 2.80 Å (118° apart) and 10 Sc at 3.21 to 3.54 Å", "Sc2": "3 Cu (1 at 2.63, 1 at 2.76 and 1 at 3.21 Å, the nearest two 100° apart) and 9 Sc at 3.17 to 3.42 Å", "Cu": "8 Sc (6 at 2.55 to 2.80 and 2 at 3.21 Å)"}, "lowest_mixture_of_other_formulas": [{"formula": "Sc2Cu", "space_group": "Pnma", "share_of_atoms": 0.75, "formation_energy_eV_per_atom": -0.205, "structure_is_by_analogy": true}, {"formula": "Sc", "share_of_atoms": 0.25}], "energy_above_that_mixture_meV_per_atom": 20}, "structure": {"cell": {"a": 6.253, "b": 8.831, "c": 6.062}, "sites": [["Sc", "4c", 0.0163, 0.25, 0.1123], ["Sc", "8d", 0.2118, 0.0566, 0.7089], ["Cu", "4c", 0.4441, 0.25, 0.9736]], "relaxed_in": "r²SCAN", "before_relaxation": {"source": "a calculated one from the Alexandria database", "space_group": "Pnma", "cell": {"a": 6.254, "b": 8.789, "c": 6.124}, "sites": [["Sc", "4c", 0.0118, 0.25, 0.1069], ["Sc", "8d", 0.2122, 0.0539, 0.71], ["Cu", "4c", 0.445, 0.25, 0.9776]]}}, "notes_on_the_results": {"notes": ["DFT reaches this structure both by itself and after a learned potential has taken the relaxation's first steps. No distortion of lower symmetry was looked for, except any that an order of spins or orbitals brings, so the crystal may be unstable against one.", "No other structure of this formula was found to lie lower.", "No lower state came from starting with parallel spins."]}, "run_times": {"relaxation_and_ground_state": ["The learned potential PET-MAD, first guess at the structure, which DFT may not use (16 atoms): 15 s on 4 vCPUs (AMD EPYC).", "r²SCAN single point, 6 runs (16 atoms): from 21 s (96 k-points, light settings) to 59 s (36 k-points, spin-polarised) on 4 vCPUs, summing to 3.5 min.", "r²SCAN relaxation, 2 runs (16 atoms): 30 s (54 k-points, 5 steps) and 77 s (120 k-points, 6 steps) on 4 vCPUs (Intel Xeon).", "r²SCAN single point with band energies (16 atoms, 150 k-points, bands at 143 k-points): 27 s on 16 vCPUs (AMD EPYC).", "Together these used 30 vCPU-minutes."]}}